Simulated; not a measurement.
{"formula": "Li3Mg13", "space_group": "Amm2", "property": "electric field gradients and quadrupole couplings", "method": {"name": "r²SCAN", "program": "dft", "known_error": "In our tests on 74 crystals, 83 quadrupole couplings of various elements lay typically 10% from the measured ones, and within 25% four times in five, though small ones can be far off."}, "caution": "Some of these results are doubtful; see the notes after them.", "structure": {"cell": {"a": 6.344, "b": 10.144, "c": 10.917}, "sites": [["Li", "2a", 0, 0, 0], ["Li", "4c", 0.252, 0, 0.2546], ["Mg", "2a", 0, 0, 0.4993], ["Mg", "2b", 0.5, 0, 0.0047], ["Mg", "2b", 0.5, 0, 0.5001], ["Mg", "4c", 0.2488, 0, 0.7509], ["Mg", "4d", 0, 0.2439, 0.1701], ["Mg", "4e", 0.5, 0.2465, 0.1717], ["Mg", "8f", 0.2485, 0.2495, 0.9198]], "relaxed_in": "r²SCAN", "starting_structure": "a calculated one from the Alexandria database"}, "values": {"sites": null}, "ground_state": {"method": "r²SCAN", "program": "dft", "energy_above_hull_meV_per_atom": 8, "magnetic_order": "none"}, "notes_on_the_results": {"notes": ["The gradients are for atoms at rest. Vzz is the tensor's principal value of largest size, in 10²¹ V/m², and η its asymmetry. C_Q is the size of eQVzz/h, for ²⁵Mg, which has spin 5/2 and Q = +199 mb (Stone, IAEA, INDC(NDS)-0833, 2021). A site's number counts its element's sites in the structure's order. None is given as a value, since a gradient at Mg didn't settle.", "At Mg1, Vzz = +0.154 along c and η = 0.04, so ²⁵Mg has C_Q = 0.742 MHz and its highest NQR line at 0.223 MHz. A coarser mesh of k-points changes it by 21%.", "At Mg2, Vzz = −0.30 along b and η = 0.85, so ²⁵Mg has C_Q = 1.43 MHz and its highest NQR line at 0.387 MHz. A coarser mesh of k-points changes it by 8%.", "At Mg3, Vzz = +0.129 along c and η = 0.03, so ²⁵Mg has C_Q = 0.619 MHz and its highest NQR line at 0.186 MHz. A coarser mesh of k-points changes it by 22%.", "The gradient at Mg4 didn't settle, since its Vzz of about +0.08 changes by 0.05 on a coarser mesh of k-points.", "At Mg5, Vzz = +0.20 along b and η = 0.06, so ²⁵Mg has C_Q = 0.982 MHz and its highest NQR line at 0.294 MHz.", "At Mg6, Vzz = +0.114 towards a neighbouring Mg and η = 0.53, so ²⁵Mg has C_Q = 0.548 MHz and its highest NQR line at 0.157 MHz. A coarser mesh of k-points changes it by 18%.", "At Mg7, Vzz = −0.066 towards a neighbouring Mg and η = 0.24, so ²⁵Mg has C_Q = 0.315 MHz and its highest NQR line at 0.093 MHz. A coarser mesh of k-points changes it by 19%.", "Vzz at other sites: Li1 +0.02, Li2 +0.02.", "At another element's site that isn't called unsure, a coarser mesh of k-points may change the gradient by up to a quarter, or by 0.04 × 10²¹ V/m² where it is small.", "The remaining notes are on the crystal's structure and ground state.", "The crystal's relaxation moved far from the starting structure."]}, "run_times": {"this_property": ["r²SCAN single point with electric field gradients, 2 runs (16 atoms): 14 s (250 k-points) and 24 s (600 k-points) on 16 vCPUs (Intel Xeon)."]}}